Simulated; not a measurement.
{"formula": "VCr4Ga", "space_group": "C2/m", "property": "magnetic ground state among collinear orders", "method": {"name": "r²SCAN", "program": "dft", "known_error": "On metals of V to Ni other than oxides and halides in our tests, it told rightly whether a magnet has a net moment or is an antiferromagnet in 82 of 96, made strong magnets' net moments 14% too large on average, and gave moments to 13 of 22 that have no magnetic order. Its competing phases and elements may have used any of our builds. Put on one zero, their energies agreed within 0.13 meV per atom in nine of ten, but about one magnetic run in fifty ended in another state."}, "notes": ["The moments are spins alone, and a site's is that within a sphere whose radius is about 0.4 of its atom's shortest bond.", "A label such as Cr1 counts that element's sites, in the structure's order.", "r²SCAN puts the magnetic metals Cr, Fe and Co too low in energy beside many of their compounds, so one that has been made can seem unstable, most of all where that element is among its competing phases.", "Plain r²SCAN's moments in the antiferromagnetic metals that we tested were about right where the measured ones are large, but 1 to 2 μB too high where those are about 2 μB or less. Plain r²SCAN also gives moments, small or large, to many metals that have no magnetic order.", "r²SCAN's large moments on Cr made several metals' volumes over 5% too large in our tests."], "caution": "Some of these results are doubtful; see the notes after them.", "structure": {"cell": {"a": 9.458, "b": 3.022, "c": 5.914, "beta": 108.1}, "sites": [["V", "2a", 0, 0, 0], ["Cr", "4i", 0.3261, 0, 0.6689], ["Cr", "4i", 0.331, 0, 0.1597], ["Ga", "2c", 0, 0, 0.5]], "relaxed_in": "r²SCAN", "starting_structure": "a calculated one from the Alexandria database"}, "values": {"magnetic_order": "antiferromagnetic", "kind_of_order_is_decided_in_this_method": true, "net_moment_μB_per_formula_unit": 0.0, "site_moments_μB": {"V": [1.8, -1.8], "Cr1": [2.53, -2.53], "Cr2": [2.39, -2.39], "Ga": [0.07, -0.07]}, "list_of_orders": [{"order": "the ground state's order (spins opposed in all of the Cr2–Cr2 pairs at 2.53 Å, all of the Cr1–Cr2 pairs at 2.54 Å, all of the Cr1–Cr1 pairs at 2.56 Å and all of the Cr2–V pairs at 2.58 Å)", "energy_meV_per_magnetic_atom": -350}, {"order": "spins opposed in all of the Cr2–Cr2 pairs at 2.53 Å, all of the Cr1–Cr2 pairs at 2.54 Å and all of the Cr1–Cr1 pairs at 2.56 Å (no moment on V)", "energy_meV_per_magnetic_atom": -166}, {"order": "spins opposed in none of the Cr2–Cr2 pairs at 2.53 Å, all of the Cr1–Cr2 pairs at 2.54 Å, all of the Cr1–Cr1 pairs at 2.56 Å and none of the Cr2–V pairs at 2.58 Å (0.8 μB on V and 0.9 to 2.1 μB on Cr)", "energy_meV_per_magnetic_atom": -74}, {"order": "spins opposed in none of the Cr2–Cr2 pairs at 2.53 Å, all of the Cr1–Cr2 pairs at 2.54 Å and none of the Cr1–Cr1 pairs at 2.56 Å (0.1 μB on V and 1.0 μB on Cr)", "energy_meV_per_magnetic_atom": 0}]}, "ground_state": {"method": "r²SCAN", "program": "dft", "energy_above_hull_meV_per_atom": 39}, "notes_on_the_results": {"notes": ["By their coarse meshes of k-points, the list's energies can be several meV off.", "Spins are opposed in all of the Cr2–Cr2 pairs at 2.53 Å and in all of the Cr1–Cr2 pairs at 2.54 Å. The spins form alternating (010) layers, 1.5 Å apart.", "This is the lowest state found from 39 collinear starts. The list's distances and energies, per V or Cr atom, are from rougher runs with fewer k-points, on one structure close to the final one. With the two compared states relaxed and with the full k-points, this state lies 218 meV per V or Cr atom below the state without moments."]}}